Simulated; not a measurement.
{"formula": "La6SnGe2", "space_group": "Immm", "property": "Bader charges", "method": {"name": "r²SCAN, with Bader's analysis of the density", "program": "our DFT code", "known_error": "In our tests on over 100 crystals, our DFT code's and VASP's mean charges of an element differed by 0.01 e in the median, and by about 0.3 e at most, in perchlorates, where our DFT code's match a calculation with all the electrons."}, "notes": ["Sites are numbered by element in the order of the structure's list, and are given only where an element's atoms differ by 0.05 e or more.", "A Bader charge is not an oxidation state: in a salt it's usually smaller, and in an alloy it also counts how the atoms share the space.", "Our own script averages the atoms' charges, and gives any maximum of the density on a bond between two like atoms of a non-metal or metalloid to those atoms.", "Electrons between the atoms, as in an electride, count as an atom's unless the density has a maximum there.", "The values leave out spin–orbit coupling."], "caution": "The crystal's structure or ground state is in some doubt; see the notes after the results.", "values": {"mean_charges_e": {"La": 0.86, "Sn": -2.02, "Ge": -1.57}, "charges_of_unlike_sites_e": {"La1": 0.69, "La2": 0.94, "La3": 0.95, "Sn1": -1.94, "Sn2": -2.1}, "mean_basin_volumes_Å3": {"La": 30.0, "Sn": 45.1, "Ge": 29.9}}, "structure": {"cell": {"a": 9.933, "b": 10.426, "c": 11.01}, "sites": [["La", "8l", 0, 0.2032, 0.2418], ["La", "8m", 0.2903, 0, 0.3206], ["La", "8n", 0.2764, 0.1899, 0], ["Sn", "2a", 0, 0, 0], ["Sn", "2c", 0.5, 0.5, 0], ["Ge", "4g", 0, 0.373, 0], ["Ge", "4j", 0.5, 0, 0.1148]], "relaxed_in": "r²SCAN", "starting_structure": "a calculated one from the Alexandria database"}, "ground_state": {"method": "r²SCAN", "program": "our DFT code", "energy_above_hull_meV_per_atom": 68, "magnetic_order": "ferromagnetic", "kind_of_order_is_decided_in_this_method": false}, "notes_on_the_results": {"notes": ["The remaining notes are on the crystal's structure and ground state.", "The magnetic order is undecided, since the lowest states are too close to rank with confidence. DFT often gives a metal weak moments that the real one lacks, so this one's may not be real."]}, "run_times": {"this_property": ["Our DFT code, r²SCAN single point with Bader charges (18 atoms, 192 k-points, spin-polarised): 2.3 min on 16 vCPUs (Intel Xeon)."]}}